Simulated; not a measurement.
{"material": "amorphous SiO₂/largely crystalline HfO₂ with an oxide layer of 50% B and 50% Ce", "family": "dipole layers between amorphous silica and largely crystalline hafnia", "design": {"dopant": "B", "codopant": "Ce", "share": 50}, "added_cations_1e14_per_cm2": {"B": 3.63, "Ce": 3.63}, "method": "Learned potentials made this structure. NEP89 quenched the two films, and PET-MAD relaxed them, and then, with every mass set to 25 u, melted the middle of the stack at 5000 K, held it at 3200 K for 4.5 ps, cooled it to 1400 K in 9 ps and then to 100 K, and relaxed it. r²SCAN at 500 eV (PAW, Γ point, dipole correction) then relaxed it for up to 12 steps, towards 0.12 eV/Å. Atoms tagged 0 stayed where the potentials put them, and those tagged 2 moved as one body. The undoped stacks' and crystalline oxides' values were calculated beforehand in the DFT code, with the same PAW files. A threshold shift is the vacuum step of a blank, which is the same stack with a layer of HfO₂, less this stack's.", "check_against_measurements": "This method missed its check: for six elements, differences between mean shifts were 0.32 V off, where 0.25 was allowed and predicting no change gives 0.44. That supports a large change's direction, and not its size. The other quantities are unchecked. No measured shift was compared for B. No measured shift was compared for Ce.", "limits": "There is no silicon channel, gate metal or fixed charge, and the layer was put at the interface by hand. The potentials have no explicit long-range electrostatics. PET-MAD's energies favour large dipoles more than r²SCAN's do, so it probably exaggerates differences between layers. The slab's free faces can set its gap. The melt's height is fixed by an assumed volume for each oxide, which the added thickness mostly repeats.", "note": "This is one small glass. Its step scatters from glass to glass by 0.6 to 1.2 V, depending on the layer, so only the mean of many is a prediction. A state's shares are as the DFT code divides it among the atoms, and another division would give other shares.", "zero_of_the_shifts": "The blank only adds HfO₂ to HfO₂, which should shift nothing, yet its vacuum step lies 0.26 ± 0.05 V from that of the stack with no layer, for an unknown cause. So the zero of these shifts is unsure by about that much, and those from the blank were mostly more negative than the measured ones.", "threshold_shift_of_all_cells_V": {"mean": -0.518, "standard_error": 0.064, "cells": 124, "mean_from_the_stack_with_no_layer": -0.257}, "r2SCAN": {"vacuum_step_hafnia_less_silica_eV": -0.465, "slab_gap_eV": 0.841, "highest_filled_state_shares": {"O": 0.92, "Si": 0.0, "Hf": 0.01, "Ce": 0.04, "B": 0.02}, "lowest_empty_state_shares": {"O": 0.03, "Si": 0.0, "Hf": 0.0, "Ce": 0.97, "B": 0.0}, "threshold_shift_V": -0.802, "largest_force_left_eV_per_angstrom": 0.117, "dopants": {"B": {"effective_coordination_number": 3.16, "oxygen_bond_angstrom": 1.395, "share_of_its_oxygens_on_Si": 0.46, "share_of_its_oxygens_on_Hf": 0.46}, "Ce": {"effective_coordination_number": 4.5, "oxygen_bond_angstrom": 2.204, "share_of_its_oxygens_on_Si": 0.53, "share_of_its_oxygens_on_Hf": 0.47}}, "Si_O_Si_bridges": 39, "oxygens_on_one_Si": 18, "O_O_bonds": 0}, "structure_from_the_learned_potentials": {"cell_angstrom": [10.5, 10.5, 29.0], "elements": "O O Si O O O O O O Si Si O Si Si Si O O O Si O O O Si O O O Si Si O O Si O O O Si O Si O O Si O O O O O Si O Si O Si Si O O Si Si Si O O O O O Si O O O O Si Si O O O O Hf O O Hf Hf O O Hf O O O Hf O O O O O O O O O Hf O O O Hf Hf O O Hf O Hf O O Hf O Hf O Hf O O O Hf O Hf Hf O O O O O Hf Hf O Hf Hf Hf Hf O O O O O O Hf O O O O Hf O O Ce O O O B O Ce O Ce Ce O O O B O O B O O B O O", "tags": "0111101110000010111110111110000101101110001000100110001101101110110101012112212111112221121122221122211112222121211112222211211211111122112222221111111111111111111111", "positions_angstrom": [[4.499, 5.243, 8.062], [1.778, 2.668, 9.923], [6.423, 4.398, 11.729], [7.79, 6.731, 10.95], [2.262, 8.147, 11.768], [5.368, 9.921, 7.892], [4.134, 0.174, 17.87], [10.465, 10.078, 10.219], [7.759, 3.674, 11.167], [0.792, 3.009, 8.713], [7.914, 2.068, 6.438], [8.447, 5.785, 8.572], [2.76, 0.124, 5.698], [0.438, 2.083, 5.928], [7.795, 7.02, 9.377], [2.792, 8.955, 5.284], [2.048, 10.261, 15.531], [8.894, 8.219, 9.137], [5.593, 3.836, 18.813], [10.019, 7.862, 11.469], [5.33, 4.298, 17.284], [0.823, 3.657, 5.543], [2.62, 7.991, 10.203], [5.921, 0.849, 9.94], [8.472, 7.84, 13.241], [9.028, 1.433, 11.355], [1.386, 2.74, 11.521], [3.788, 9.513, 8.085], [1.086, 4.467, 7.994], [6.609, 2.054, 5.433], [2.963, 7.455, 6.115], [3.65, 6.751, 10.018], [4.731, 3.863, 5.808], [5.367, 3.527, 12.626], [4.974, 6.057, 9.397], [4.02, 1.155, 5.279], [3.896, 2.914, 13.078], [1.167, 7.871, 9.426], [5.922, 7.849, 12.493], [8.201, 5.135, 7.115], [9.337, 1.757, 5.685], [6.716, 5.608, 6.546], [4.038, 1.312, 13.018], [8.079, 3.522, 7.142], [2.84, 0.066, 7.317], [6.01, 0.874, 8.308], [6.189, 7.134, 9.026], [5.057, 2.26, 5.966], [9.622, 5.495, 6.344], [9.198, 2.985, 10.89], [10.225, 0.378, 11.615], [3.342, 8.028, 7.592], [1.396, 0.926, 5.238], [5.08, 5.308, 6.533], [9.111, 3.478, 15.252], [7.317, 6.998, 12.46], [7.493, 1.018, 7.629], [1.066, 1.208, 12.013], [3.631, 3.494, 14.576], [1.676, 6.366, 6.132], [5.583, 5.029, 10.5], [4.781, 7.687, 13.776], [9.759, 3.061, 9.363], [4.261, 6.503, 5.735], [3.436, 9.36, 9.71], [10.494, 3.575, 11.725], [0.707, 5.04, 6.482], [10.268, 8.488, 9.996], [0.707, 1.94, 7.51], [2.671, 3.434, 12.17], [5.08, 1.998, 7.578], [6.848, 0.165, 13.118], [9.119, 4.816, 22.223], [0.013, 10.29, 17.823], [3.299, 5.767, 17.92], [3.868, 2.23, 23.329], [7.368, 2.23, 23.331], [2.487, 7.066, 16.076], [5.616, 6.179, 23.704], [3.821, 6.74, 19.662], [5.661, 7.741, 19.718], [7.627, 4.145, 15.346], [5.594, 5.079, 19.915], [0.792, 6.141, 15.368], [0.364, 8.953, 21.947], [9.12, 3.374, 23.753], [3.867, 8.952, 21.944], [4.101, 7.885, 17.716], [2.841, 2.446, 16.667], [3.871, 6.23, 21.745], [10.122, 7.363, 16.407], [2.037, 7.578, 19.699], [7.362, 8.951, 21.946], [9.112, 10.065, 22.23], [7.365, 6.232, 21.745], [9.113, 0.93, 23.703], [4.206, 3.001, 19.125], [0.489, 6.352, 19.685], [5.615, 10.069, 22.233], [7.372, 3.702, 21.937], [2.116, 3.372, 23.747], [0.346, 0.729, 19.567], [7.288, 7.909, 17.757], [7.278, 0.558, 15.025], [9.125, 5.124, 20.167], [0.368, 6.233, 21.744], [5.62, 4.818, 22.222], [5.616, 0.934, 23.71], [0.364, 7.476, 23.333], [9.099, 10.246, 20.188], [3.866, 7.476, 23.333], [2.125, 10.333, 20.141], [9.111, 8.62, 23.758], [1.409, 2.406, 14.775], [9.025, 3.909, 18.47], [2.229, 4.993, 20.096], [7.482, 6.646, 19.428], [0.366, 2.229, 23.327], [2.115, 6.177, 23.7], [3.87, 3.701, 21.935], [2.116, 0.93, 23.7], [0.363, 0.982, 21.744], [6.914, 5.471, 12.889], [7.565, 1.02, 19.641], [7.362, 7.476, 23.334], [7.459, 10.432, 18.04], [2.293, 3.909, 18.137], [2.115, 10.064, 22.228], [9.117, 8.754, 17.387], [3.632, 1.063, 19.557], [7.666, 5.276, 18.056], [9.335, 2.177, 19.476], [0.399, 4.847, 18.262], [9.394, 7.557, 19.2], [3.873, 0.982, 21.746], [2.115, 8.619, 23.756], [5.719, 9.246, 18.086], [8.882, 1.983, 14.572], [7.363, 0.982, 21.747], [0.368, 3.702, 21.933], [5.613, 8.623, 23.762], [2.119, 4.816, 22.222], [9.116, 6.179, 23.702], [5.618, 3.376, 23.748], [5.678, 4.576, 15.277], [5.87, 9.852, 16.022], [1.883, 4.443, 16.089], [4.361, 9.251, 13.819], [2.29, 7.293, 12.883], [5.603, 0.082, 19.977], [4.007, 0.564, 15.604], [8.894, 9.968, 15.711], [0.303, 0.816, 15.669], [5.289, 10.374, 11.898], [3.529, 6.796, 13.221], [5.467, 6.782, 14.915], [5.842, 1.915, 15.367], [9.481, 8.485, 12.552], [10.045, 4.666, 14.721], [9.594, 2.953, 16.746], [3.288, 6.955, 17.112], [6.91, 2.883, 18.977], [1.191, 6.974, 13.582], [2.328, 3.196, 15.525], [1.765, 2.154, 19.114], [9.819, 9.811, 12.804]]}, "structure_after_r2SCAN": {"cell_angstrom": [10.5, 10.5, 29.0], "elements": "O O Si O O O O O O Si Si O Si Si Si O O O Si O O O Si O O O Si Si O O Si O O O Si O Si O O Si O O O O O Si O Si O Si Si O O Si Si Si O O O O O Si O O O O Si Si O O O O Hf O O Hf Hf O O Hf O O O Hf O O O O O O O O O Hf O O O Hf Hf O O Hf O Hf O O Hf O Hf O Hf O O O Hf O Hf Hf O O O O O Hf Hf O Hf Hf Hf Hf O O O O O O Hf O O O O Hf O O Ce O O O B O Ce O Ce Ce O O O B O O B O O B O O", "tags": "0111101110000010111110111110000101101110001000100110001101101110110101012112212111112221121122221122211112222121211112222211211211111122112222221111111111111111111111", "positions_angstrom": [[4.499, 5.243, 8.062], [1.824, 2.654, 9.885], [6.56, 4.467, 11.625], [7.846, 6.844, 10.914], [2.422, 8.319, 11.769], [5.368, 9.921, 7.892], [4.686, 0.646, 17.891], [10.57, 10.08, 10.215], [7.921, 3.748, 11.161], [0.792, 3.009, 8.713], [7.914, 2.068, 6.438], [8.447, 5.785, 8.572], [2.76, 0.124, 5.698], [0.438, 2.083, 5.928], [7.855, 7.072, 9.336], [2.792, 8.955, 5.284], [2.505, 10.718, 15.515], [9.007, 8.226, 9.106], [6.186, 4.346, 18.8], [10.151, 7.841, 11.462], [5.924, 4.742, 17.263], [0.823, 3.657, 5.543], [2.718, 8.041, 10.218], [5.978, 0.884, 9.938], [8.6, 7.851, 13.228], [9.17, 1.454, 11.379], [1.521, 2.748, 11.498], [3.788, 9.513, 8.085], [1.086, 4.467, 7.994], [6.609, 2.054, 5.433], [2.963, 7.455, 6.115], [3.763, 6.809, 10.044], [4.731, 3.863, 5.808], [5.546, 3.5, 12.416], [5.045, 6.109, 9.349], [4.02, 1.155, 5.279], [4.094, 3.031, 13.008], [1.273, 7.853, 9.448], [6.067, 8.013, 12.441], [8.201, 5.135, 7.115], [9.337, 1.757, 5.685], [6.716, 5.608, 6.546], [4.238, 1.43, 13.1], [8.079, 3.522, 7.142], [2.84, 0.066, 7.317], [6.01, 0.874, 8.308], [6.248, 7.195, 8.956], [5.057, 2.26, 5.966], [9.622, 5.495, 6.344], [9.326, 3.007, 10.921], [10.364, 0.382, 11.617], [3.342, 8.028, 7.592], [1.396, 0.926, 5.238], [5.08, 5.308, 6.533], [9.563, 3.923, 15.244], [7.413, 7.086, 12.436], [7.493, 1.018, 7.629], [1.206, 1.222, 12.022], [3.974, 3.771, 14.443], [1.676, 6.366, 6.132], [5.735, 5.073, 10.386], [5.008, 7.881, 13.807], [9.791, 3.078, 9.371], [4.261, 6.503, 5.735], [3.467, 9.41, 9.686], [10.638, 3.594, 11.722], [0.707, 5.04, 6.482], [10.372, 8.484, 9.993], [0.707, 1.94, 7.51], [2.84, 3.436, 12.083], [5.08, 1.998, 7.578], [7.124, 0.411, 13.187], [9.731, 5.352, 22.197], [0.573, 10.848, 17.817], [3.915, 6.241, 17.876], [4.479, 2.766, 23.303], [7.979, 2.767, 23.305], [3.017, 7.546, 16.077], [6.228, 6.715, 23.678], [4.404, 7.227, 19.637], [6.218, 8.261, 19.734], [8.084, 4.59, 15.272], [6.184, 5.595, 19.888], [1.261, 6.582, 15.531], [0.975, 9.489, 21.921], [9.732, 3.91, 23.727], [4.479, 9.488, 21.918], [4.705, 8.366, 17.652], [3.34, 2.853, 16.611], [4.483, 6.767, 21.719], [10.665, 7.867, 16.558], [2.636, 8.086, 19.646], [7.974, 9.487, 21.92], [9.724, 10.601, 22.204], [7.977, 6.768, 21.719], [9.725, 1.467, 23.677], [4.797, 3.512, 19.107], [1.077, 6.875, 19.65], [6.227, 10.605, 22.207], [7.984, 4.238, 21.911], [2.728, 3.908, 23.72], [0.946, 1.274, 19.568], [7.864, 8.431, 17.814], [7.737, 0.934, 15.027], [9.753, 5.637, 20.139], [0.98, 6.769, 21.718], [6.232, 5.355, 22.196], [6.228, 1.47, 23.684], [0.976, 8.012, 23.307], [9.694, 10.769, 20.146], [4.478, 8.013, 23.307], [2.723, 10.868, 20.116], [9.723, 9.156, 23.732], [1.764, 2.889, 14.788], [9.604, 4.432, 18.456], [2.808, 5.512, 20.049], [8.06, 7.146, 19.444], [0.978, 2.765, 23.301], [2.727, 6.713, 23.674], [4.482, 4.237, 21.909], [2.728, 1.466, 23.674], [0.975, 1.518, 21.718], [6.958, 5.554, 12.806], [8.165, 1.546, 19.62], [7.974, 8.012, 23.308], [8.009, 10.968, 18.004], [2.885, 4.404, 18.088], [2.727, 10.6, 22.202], [9.673, 9.291, 17.486], [4.234, 1.586, 19.563], [8.243, 5.788, 18.065], [9.93, 2.707, 19.47], [0.985, 5.392, 18.163], [9.96, 8.087, 19.27], [4.485, 1.518, 21.72], [2.727, 9.156, 23.73], [6.284, 9.731, 18.134], [9.32, 2.418, 14.564], [7.975, 1.518, 21.721], [0.98, 4.238, 21.907], [6.224, 9.159, 23.736], [2.731, 5.352, 22.196], [9.728, 6.715, 23.676], [6.23, 3.912, 23.722], [6.066, 4.753, 15.215], [6.388, 10.274, 16.027], [2.474, 4.892, 16.048], [4.689, 9.465, 13.892], [2.48, 7.595, 12.957], [6.203, 0.599, 19.965], [4.446, 0.89, 15.659], [9.396, 10.416, 15.728], [0.732, 1.291, 15.695], [5.549, 10.531, 12.009], [3.708, 7.052, 13.286], [5.798, 6.982, 14.86], [6.314, 2.328, 15.278], [9.627, 8.48, 12.545], [10.526, 5.131, 14.809], [10.035, 3.4, 16.742], [3.878, 7.426, 17.074], [7.504, 3.405, 18.985], [1.4, 7.433, 13.724], [2.791, 3.601, 15.477], [2.357, 2.68, 19.084], [9.942, 9.81, 12.775]]}, "run_times": ["melt and quench of 2 cells with the learned potential PET-MAD, 64 runs (166 atoms): 3,548 to 6,232 s each on 4 vCPUs (AMD EPYC, Intel Xeon).", "r²SCAN relaxation, 127 runs (166 atoms): 503 to 9,206 s each on 16 vCPUs (AMD EPYC, Intel Xeon).", "HSE06 single point, 4 runs (166 atoms): 653 to 1,732 s each on 16 vCPUs (AMD EPYC, Intel Xeon)."]}